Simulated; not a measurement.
{"formula": "CrRh2Zn", "space_group": "P4/mmm", "property": "magnetic ground state among collinear orders", "method": {"name": "r²SCAN", "program": "dft", "known_error": "On metals of V to Ni other than oxides and halides in our tests, it told rightly whether a magnet has a net moment or is an antiferromagnet in 82 of 96, made strong magnets' net moments 14% too large on average, and gave moments to 13 of 22 that have no magnetic order. Its competing phases and elements may have used any of our builds. Put on one zero, their energies agreed within 0.13 meV per atom in nine of ten, but about one magnetic run in fifty ended in another state."}, "notes": ["The moments are spins alone, and a site's is that within a sphere whose radius is about 0.4 of its atom's shortest bond.", "r²SCAN puts the magnetic metals Cr, Fe and Co too low in energy beside many of their compounds, so one that has been made can seem unstable, most of all where that element is among its competing phases.", "Plain r²SCAN's moments in the antiferromagnetic metals that we tested were about right where the measured ones are large, but 1 to 2 μB too high where those are about 2 μB or less. Plain r²SCAN also gives moments, small or large, to many metals that have no magnetic order."], "caution": "Some of these results are doubtful; see the notes after them.", "structure": {"cell": {"a": 3.003, "c": 5.965}, "sites": [["Cr", "1a", 0, 0, 0], ["Rh", "2h", 0.5, 0.5, 0.2475], ["Zn", "1b", 0, 0, 0.5]], "relaxed_in": "r²SCAN", "starting_structure": "a calculated one from the Alexandria database"}, "values": {"magnetic_order": "antiferromagnetic", "kind_of_order_is_decided_in_this_method": true, "net_moment_μB_per_formula_unit": 0.0, "site_moments_μB": {"Cr": [2.66, -2.66]}, "list_of_orders": [{"order": "the ground state's order (spins opposed in half of the Cr–Cr pairs at 3.01 Å, all at 4.25 Å and all at 5.94 Å)", "energy_meV_per_magnetic_atom": -62}, {"order": "spins opposed in all of the Cr–Cr pairs at 3.01 Å, none at 4.25 Å and all at 5.94 Å", "energy_meV_per_magnetic_atom": -49}, {"order": "spins opposed in all of the Cr–Cr pairs at 3.01 Å, none at 4.25 Å and none at 5.94 Å", "energy_meV_per_magnetic_atom": -39}, {"order": "spins opposed in half of the Cr–Cr pairs at 3.01 Å, all at 4.25 Å and none at 5.94 Å", "energy_meV_per_magnetic_atom": -30}, {"order": "parallel spins", "energy_meV_per_magnetic_atom": 0}]}, "ground_state": {"method": "r²SCAN", "program": "dft", "energy_above_hull_meV_per_atom": 12}, "notes_on_the_results": {"notes": ["By their coarse meshes of k-points, the list's energies can be several meV off.", "The crystal lies 12 meV per atom above another structure of this formula, one built by analogy in space group Fm-3m.", "Spins are opposed in half of the Cr–Cr pairs at 3.00 Å and in all at 4.25 Å. The spins form alternating (101) layers, 2.7 Å apart.", "This is the lowest state found from eight collinear starts. The list's distances and energies, per Cr, are from rougher runs with fewer k-points, on the structure relaxed from parallel spins. With the two compared states relaxed and with the full k-points, this state lies 71 meV per Cr below parallel spins. The list leaves out further states, from −17.3 up.", "In its magnetic order, a distortion strains the crystal by up to 1.7%, which is averaged out in the structure that is given."]}}